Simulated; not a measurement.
{"material": "amorphous P₁₀Te₆₄Se₂₆", "nominal_atomic_percent": {"P": 10.0, "Se": 26.0, "Te": 64.0}, "how_its_cells_were_made": "A learned potential (a NEP) cooled 6 melts of about 100 atoms (starting temperature 1200 K) at 0.7 K/ps, under 0.3 GPa, and another, PET-MAD, annealed them. VASP, in r²SCAN+rVV10 without spin, then relaxed each glass's atoms and volume at 0 K. The melts were cooled under a load, which was chosen to bring six trial glasses near their measured densities. So fast a quench leaves more disorder than a real glass has, and the composition may really crystallise or unmix.", "cell": "Number 6 of 6. One cell's values scatter about the glass's.", "atoms_in_the_cell": {"P": 10, "Se": 26, "Te": 64}, "structure": {"method": "A learned potential's quench, last relaxed in r²SCAN+rVV10 by our DFT code.", "cubic_cell_side_angstrom": 14.949, "positions_angstrom": {"P": [[4.39, 4.87, 1.61], [1.95, 0.14, 11.76], [3.5, 12.43, 12.47], [2.76, 9.94, 6.73], [0.07, 0.36, 10.6], [5.3, 12.38, 7.24], [9.88, 8.4, 6.99], [3.49, 8.89, 11.78], [6.2, 2.09, 1.56], [6.02, 3.45, 3.36]], "Se": [[6.4, 1.26, 12.09], [4.53, 2.5, 4.83], [4.64, 3.09, 0.18], [3.29, 6.65, 11.49], [3.66, 14.04, 10.72], [4.63, 13.28, 14.25], [11.84, 7.1, 6.92], [8.55, 4.01, 13.66], [13.51, 7.62, 14.01], [4.65, 9.13, 7.81], [11.57, 0.39, 13.27], [14.43, 2.04, 2.14], [2.19, 9.94, 10.36], [5.18, 0.15, 2.22], [11.29, 7.1, 2.17], [1.59, 13.46, 13.31], [14.28, 13.15, 10.51], [3.0, 12.16, 7.11], [9.27, 8.47, 4.8], [7.8, 2.47, 4.45], [5.66, 14.45, 6.43], [2.44, 2.13, 12.41], [6.73, 11.81, 3.62], [10.84, 10.44, 7.04], [6.37, 5.94, 1.17], [5.61, 9.34, 11.72]], "Te": [[9.52, 5.78, 9.99], [6.57, 10.6, 5.87], [10.84, 1.41, 5.9], [13.22, 14.25, 14.82], [7.95, 14.18, 12.07], [8.74, 11.2, 8.57], [10.63, 0.9, 2.18], [13.1, 3.24, 13.12], [14.52, 11.65, 6.79], [1.96, 6.77, 9.22], [12.64, 10.02, 0.78], [10.62, 3.32, 8.03], [9.42, 8.28, 11.88], [13.02, 10.71, 4.54], [8.39, 14.06, 3.17], [12.91, 6.17, 10.05], [0.26, 6.69, 6.21], [9.57, 3.42, 2.68], [0.61, 5.99, 2.04], [5.59, 7.18, 4.09], [9.64, 9.87, 14.3], [8.11, 6.17, 4.69], [1.22, 13.21, 2.38], [4.45, 6.82, 6.63], [0.06, 9.05, 12.3], [2.68, 0.69, 1.68], [12.07, 8.92, 10.29], [2.85, 6.51, 0.47], [4.31, 3.04, 9.9], [10.35, 5.8, 13.35], [10.1, 12.07, 2.31], [12.06, 13.72, 9.15], [9.88, 1.44, 10.18], [13.41, 11.73, 13.68], [11.01, 5.1, 5.56], [1.31, 0.54, 8.43], [6.69, 11.76, 14.46], [5.87, 11.9, 9.58], [1.83, 3.97, 9.01], [14.76, 3.96, 6.18], [9.63, 14.02, 7.02], [7.46, 0.3, 8.17], [14.92, 10.11, 2.51], [7.93, 3.26, 11.2], [13.67, 0.79, 7.27], [10.44, 11.71, 10.81], [12.35, 13.35, 3.78], [13.21, 3.87, 3.85], [11.9, 4.96, 0.8], [7.04, 6.31, 8.83], [14.39, 9.48, 8.49], [9.26, 14.93, 14.45], [14.45, 5.75, 12.38], [5.31, 9.61, 0.65], [3.99, 12.3, 3.26], [2.21, 2.55, 3.73], [3.13, 9.83, 4.15], [0.36, 2.64, 14.7], [9.07, 7.92, 1.23], [2.25, 6.5, 4.29], [6.32, 3.76, 8.09], [14.93, 14.39, 4.93], [2.29, 9.6, 14.0], [5.98, 7.45, 13.94]]}}, "density": {"method": "The volume that VASP's r²SCAN+rVV10 gave after the learned potential's quench.", "known_error": "It was about 4% under the measured density in 32 chalcogenide glasses and films.", "g_per_cm3": 5.23}, "thermal_conductivity": {"method": "Calculated by the harmonic theory of Allen and Feldman, in r²SCAN+rVV10 without spin, by our plane-wave PAW DFT code. That relaxed the cell's atoms again at its volume, to 0.003 eV/Å, and found its force constants by perturbation theory, at 300 eV and Γ. They were interpolated to 4×4×4 wavevectors. The long-ranged forces of the Born charges are left out in this cell, where the filled and empty levels at that k-point, which may be a defect's, lie within 0.5 eV, and the levels there are smeared by 0.05 eV. A mode's diffusivity sums its couplings to the others by the heat flux, and we gave that sum's delta function a Gaussian's standard deviation of 0.29 meV, which is four spacings of the lower half of the modes. The modes have Bose–Einstein statistics, and the structure is frozen at every temperature. Anharmonicity, the long free paths of sound waves, any electrons' heat and a film's interfaces are left out.", "known_error": "It usually reads low, and it failed its check on changes. For about 35 chalcogenide glasses and films at room temperature, it gave a median of about 0.75 of the measured value, and 0.6 to 1.15 for eight in ten. Most bulk selenides read about 0.7, as did Ge₂Sb₂Te₅, the best-measured film, while one laboratory's films and two Te-rich glasses mostly read high. It followed the changes among bulk Ge–Ga–Se glasses, but among like tellurides it did worse than assuming none. Other temperatures are unchecked, and many such glasses soften or crystallise below 600 K.", "at_300_k_w_per_m_k": 0.14, "along_x_y_and_z_at_300_k_w_per_m_k": [0.149, 0.136, 0.136], "by_temperature_w_per_m_k": {"100 K": 0.133, "150 K": 0.137, "200 K": 0.139, "250 K": 0.14, "300 K": 0.14, "400 K": 0.141, "500 K": 0.141, "600 K": 0.141}}, "run_times": ["r²SCAN+rVV10 relaxation, perturbation theory and Allen–Feldman sums in our DFT code (100 atoms): 2,980 s on 16 vCPUs (AMD EPYC)."]}